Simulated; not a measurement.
{"formula": "Ta3AlB8", "space_group": "P6/mmm", "property": "plasma frequency and Fermi velocity", "method": {"name": "r²SCAN", "program": "The DFT code and BoltzTraP2 26.3.1", "known_error": "In our tests on 28 metals, its plasma frequencies missed the measured ones by 13% in the median and were mostly too high, most of all in the magnets Fe and FeSn, at 1.7 and 2.6 times the measured."}, "notes": ["BoltzTraP2 interpolated the bands from 1056 irreducible k-points. The sums over the Fermi surface are at 300 K, without spin–orbit coupling. The plasma frequency is Drude's, unscreened. All electrons are taken to have one mean free path λ, which isn't calculated. Correlations that make electrons heavier are left out."], "structure": {"cell": {"a": 3.044, "c": 13.462}, "sites": [["Ta", "1a", 0, 0, 0], ["Ta", "2e", 0, 0, 0.2455], ["Al", "1b", 0, 0, 0.5], ["B", "4h", "1/3", "2/3", 0.1242], ["B", "4h", "1/3", "2/3", 0.3794]], "relaxed_in": "r²SCAN", "starting_structure": "a calculated one from the Materials Project"}, "values": {"plasma_frequency_eV": 6.06, "rms_fermi_velocity_1e5_m_per_s": 7.45, "resistivity_times_mean_free_path_1e-16_ohm_m2": 10.6, "lowest_plasma_frequency_eV": 5.05, "highest_plasma_frequency_eV": 6.51, "resistivity_times_mean_free_path_along_best_axis_1e-16_ohm_m2": 9.03, "resistivity_times_mean_free_path_along_worst_axis_1e-16_ohm_m2": 16.3}, "ground_state": {"method": "r²SCAN", "program": "dft", "energy_above_hull_meV_per_atom": 87, "magnetic_order": "none"}, "notes_on_the_results": {"notes": ["The plasma frequency is 6.51 eV in the ab plane and 5.05 along c, with a root mean square of 6.06. On their own k-mesh, these sums have 0.23 states per eV and atom at the Fermi level.", "The resistivity times λ is 9.03 × 10⁻¹⁶ Ω m² in the ab plane and 16.3 along c, with a harmonic mean of 10.6."]}, "run_times": {"this_property": ["r²SCAN single point with band energies (12 atoms, 507 k-points, bands at 81 k-points): 12 s on 4 vCPUs (AMD EPYC).", "r²SCAN single point with band energies, 6 runs (12 atoms, 507 k-points): from 7 s (bands at 156 k-points) to 12 s (bands at 1,056 k-points) on 16 vCPUs (AMD EPYC), summing to 56 s.", "BoltzTraP2, band interpolation and Boltzmann transport, 4 runs (12 atoms, 5 bands): from 10 s (364 irreducible k-points) to 17 s (1,056 irreducible k-points) on 4 vCPUs (AMD EPYC), summing to 53 s.", "Together these used 19 vCPU-minutes."]}}